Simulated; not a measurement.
{"formula": "Bi2Te3", "space_group": "R-3m", "property": "a dopant's or impurity's charge states, levels and formation energy", "of": {"defect": "interstitial Cu"}, "series": ["Guests between the atoms in Bi2Te3 (R-3m)", "Cu between the atoms in different crystals"], "results": {"r²SCAN+rVV10": {"method": {"name": "r²SCAN+rVV10 supercell at one k-point, searched from several starting structures in PBEsol, corrected for its size, and set against HSE06's band edges, with the energies of the states that are stable or nearly so from a larger supercell of 95 atoms at four k-points", "program": "VASP 6.6.1 for the supercells and the alignment of the band edges, and our DFT code for the host's permittivities, gap in HSE06 and competing phases, with our own scripts for the search, the relaxations and the size correction", "known_error": "As it's run here, against 10 measured levels of interstitials (all in Si or Ge), this method was 0.08 eV off on average, or 7% of the gap (18% at worst), where guessing mid-gap is 27% off. Any that it didn't find in the gap (2) count as at its edge. That passed our mark. For impurities of all sorts it missed our pass mark in Ge, since it lacked over a fifth of the levels and it often mistook the change from one guest to another: 29 levels were 24% of the gap off on average, and mostly too high. The tests of the method as it's run here weren't blind: the calculation, and our rules for which values count, were refined after results on those cases had been seen, though nothing was fitted to them. Formation energies were checked only for 8 interstitial 3d metals in Si, and were 0.43 eV (16%) from measured ones on average, and mostly too low.", "formation_energies": "They are VASP's, all shifted by under 0.01 eV, which is our DFT code's difference from it on single points at a charge of +1, each with its own elements. That is because VASP's PAW files here are lighter."}, "values": {"host_band_gap_in_HSE06_eV": 0.84, "stable_charges": [1, 0], "transition_levels": [{"charges": "+1/0", "rests_on": "a hydrogen-like model with r²SCAN's band mass", "above_valence_band_eV": 0.84, "below_conduction_band_eV": 0.0, "kind": "shallow donor"}], "formation_energy_with_fermi_level_at_valence_band_top_eV": {"+1": 0.03, "0": 0.88}, "formation_energy_with_fermi_level_in_mid_gap_eV": 0.45, "growth_for_these_energies": {"favours_the_defect": "most", "chemical_potentials_from_elements_at_0_K_eV": {"Cu": 0.0}, "in_equilibrium_with": ["elemental Cu"]}}, "bader_charges": {"method": "Bader's partition of r²SCAN+rVV10's density in our DFT code, on VASP's structures and spins, in units of e. They are usually much smaller than formal charges.", "by_the_cell's_charge": {"+1": {"guest": 0.21, "nearest_neighbours": [{"element": "Te", "count": 4, "mean_charge": -0.42, "in_the_perfect_crystal": -0.42}]}}}, "second_code": {"method": "Our DFT code repeated the stable states in r²SCAN+rVV10 as single points on VASP's structures and spins, with its own PAW files and its own energies of the elements. It then searched each for a lower electronic state, with the spin free and the atoms held. The structures, the band edges, any change in a larger supercell and any hydrogen-like estimate are taken from the first calculation, so those aren't checked.", "formation_energy_from_the_elements_in_mid_gap": {"VASP_eV": 0.46, "dft_eV": 0.46, "difference_as_percent": -0.2}, "search_by_charge": {"+1": "It found no state more than 0.05 eV lower."}}}, "HSE06": {"method": {"name": "HSE06 supercell at one k-point, with the atoms relaxed from where r²SCAN+rVV10 left them after a search in PBEsol, and corrected for its size, with r²SCAN+rVV10's changes of energy in a larger supercell of 95 atoms at four k-points", "program": "Our DFT code, after the semilocal runs in VASP 6.6.1, with our own scripts for the search, the relaxations and the size correction", "known_error": "As it's run here, against 9 measured levels of interstitials (all in Si or Ge), this method was 0.13 eV off on average, or 12% of the gap (28% at worst), where guessing mid-gap is 26% off. Any that it didn't find in the gap (2) count as at its edge. That missed our pass mark, since it lacked over a fifth of the levels. It gave no value for 1 more. For impurities of all sorts it missed our pass mark in Ge, since it lacked over a fifth of the levels and it often mistook the change from one guest to another: 30 levels were 24% of the gap off on average, and mostly too high. The tests of the method as it's run here weren't blind: the calculation, and our rules for which values count, were refined after results on those cases had been seen, though nothing was fitted to them."}, "values": {"host_band_gap_eV": 0.86, "stable_charges": [1, 0], "transition_levels": [{"charges": "+1/0", "rests_on": "a hydrogen-like model with r²SCAN's band mass", "above_valence_band_eV": 0.86, "below_conduction_band_eV": 0.0, "kind": "shallow donor"}]}, "second_code": {"method": "For a random sample, VASP repeated this study in HSE06 with its own PAW files, from the same structures of r²SCAN's, which it relaxed. It shares the host's gap, the step from the supercell's k-point to the valence-band top, the permittivity and r²SCAN's changes in a larger supercell. It tried only the spins that r²SCAN had, and made no search for a lower state.", "formation_energy_from_the_elements_in_mid_gap": {"dft_eV": 0.16, "VASP_eV": 0.11, "difference_as_percent": -35.4}, "result": "Neither code has a settled deep level."}}, "DD-RSH-CAM": {"method": {"name": "DD-RSH-CAM supercell at one k-point, with the atoms relaxed from where r²SCAN+rVV10 left them after a search in PBEsol, and corrected for its size, with r²SCAN+rVV10's changes of energy in a larger supercell of 95 atoms at four k-points", "program": "Our DFT code, after the semilocal runs in VASP 6.6.1, with our own scripts for the search, the relaxations and the size correction", "known_error": "As it's run here, against 9 measured levels of interstitials (all in Si or Ge), this method was 0.23 eV off on average, or 20% of the gap (54% at worst), and mostly too high, where guessing mid-gap is 26% off. Any that it didn't find in the gap (2) count as at its edge. That missed our pass mark, since it lacked over a fifth of the levels. It gave no value for 1 more. For impurities of all sorts it missed our pass mark in Ge, since it lacked over a fifth of the levels and it often mistook the change from one guest to another: 30 levels were 23% of the gap off on average, and mostly too high. The tests of the method as it's run here weren't blind: the calculation, and our rules for which values count, were refined after results on those cases had been seen, though nothing was fitted to them."}, "values": {"host_band_gap_eV": 0.7, "stable_charges": [1, 0], "transition_levels": [{"charges": "+1/0", "rests_on": "a hydrogen-like model with r²SCAN's band mass", "above_valence_band_eV": 0.7, "below_conduction_band_eV": 0.0, "kind": "shallow donor"}]}, "second_code": {"method": "For a random sample, VASP repeated this study in DD-RSH-CAM with its own PAW files, from the same structures of r²SCAN's, which it relaxed. It shares the host's gap, the step from the supercell's k-point to the valence-band top, the permittivity and r²SCAN's changes in a larger supercell. It tried only the spins that r²SCAN had, and made no search for a lower state.", "result": "Neither code has a settled deep level."}}}, "agreement": "The functionals r²SCAN+rVV10, HSE06 and DD-RSH-CAM agree that this defect can turn positive (a donor level), and that it is stable at a charge of +1 and 0. A level counts here however deep it is, and needn't dope the crystal. The one level that can be compared is (+1/0): r²SCAN+rVV10, HSE06 and DD-RSH-CAM make it shallow by the same hydrogen-like model, and differ by under 1% of the gap. These results aren't independent: the hybrids start from r²SCAN+rVV10's structures and spins, or from each other's, and try no other charge, and r²SCAN+rVV10 takes HSE06's band edges.", "formation_energy_from_the_elements_in_mid_gap": {"about": "The guest comes from its element at 0 K, and any atom that it replaces returns to its own, so no compound limits their chemical potentials. The Fermi level is in the middle of HSE06's gap, and each method has its own lowest charge there. The elements have r²SCAN's structures and magnetic orders in each method, but for weak moments and moves worth under 0.05 eV, and any change that r²SCAN found in a larger supercell is added in each. Unless it's noted otherwise, the r²SCAN and rev-vdW-DF2 values are VASP's, shifted by our DFT code's difference from it on single points in r²SCAN. The HSE06 value comes from the same code and supercells as its levels, with no dispersion forces. The rev-vdW-DF2 value comes from single points in VASP on r²SCAN's structures and spins, at each charge within 0.5 eV of the lowest in r²SCAN. HSE06's and rev-vdW-DF2's formation energies haven't been checked against measurements.", "r²SCAN+rVV10": {"program": "VASP, shifted towards our DFT code", "charge": 1, "energy_eV": 0.46}, "HSE06": {"program": "our DFT code", "charge": 1, "energy_eV": 0.16, "by_charge_with_fermi_level_at_valence_band_top_eV": {"+1": -0.27}}, "rev-vdW-DF2": {"program": "VASP, shifted towards our DFT code", "charge": 1, "energy_eV": 0.47}, "agreement": {"on_the_sign": "they agree", "spread_eV": 0.31, "spread_as_percent_of_the_mean_size": 85}}, "explaining_quantities": {"about": "These are for the first supercell, and the charges that came out stable, except those whose energy is only an estimate. Each functional relaxes from the last one's structure, and stops once it's predicted to gain under 8 meV more (16 in r²SCAN, after its first step), so distances may be a few hundredths of an Å off its own minimum, or still the last one's. One k-point can split bonds that should be equal, by as much as 6% for a soft centre in a narrow gap, and so a splitting of that size doesn't show a real distortion. A guest's move off its site may be false too. Orbitals are Kohn–Sham ones at the supercell's one k-point, which misses the band edges, and count from that functional's own valence-band top with no correction for the cell's charge, so they aren't transition levels. The nearest atoms needn't all be bonded.", "host_band_edges_on_r²SCAN+rVV10's_structure_with_the_mean_potentials_aligned": {"r²SCAN+rVV10": {"valence_band_top_eV": 0.0, "conduction_band_bottom_eV": 0.66}, "HSE06": {"valence_band_top_eV": -0.18, "conduction_band_bottom_eV": 0.66}}, "host_static_permittivity_in_r²SCAN_principal_values": [23.5, 102.9, 102.9], "r²SCAN+rVV10": {"moments_and_shares": "within VASP's atomic spheres", "by_charge": {"+1": {"no_atom_moved_in_this_functional": true, "nearest_atoms_Å": {"Te": [2.57, 2.6, 2.6, 2.61]}, "largest_move_of_a_host_atom_Å": 0.19, "the_cell's_moment_μB": 0, "highest_filled_orbital": {"eV": -0.27, "percent_on_the_guest": 7}, "lowest_empty_orbital": {"eV": 1.13, "percent_on_the_guest": 2}}}}, "HSE06": {"moments_and_shares": "Hirshfeld's and Voronoi's, in our DFT code", "by_charge": {"+1": {"nearest_atoms_Å": {"Te": [2.59, 2.61, 2.62, 2.63]}, "largest_move_of_a_host_atom_Å": 0.19, "the_cell's_moment_μB": 0, "highest_filled_orbital": {"eV": -0.27, "percent_on_the_guest": 2}, "lowest_empty_orbital": {"eV": 1.42, "percent_on_the_guest": 2}}}}, "DD-RSH-CAM": {"moments_and_shares": "Hirshfeld's and Voronoi's, in our DFT code", "by_charge": {"+1": {"nearest_atoms_Å": {"Te": [2.59, 2.63, 2.63, 2.64]}, "largest_move_of_a_host_atom_Å": 0.22, "the_cell's_moment_μB": 0, "highest_filled_orbital": {"eV": -0.32, "percent_on_the_guest": 1}, "lowest_empty_orbital": {"eV": 1.25, "percent_on_the_guest": 1}}}}}, "structure": {"host": {"relaxed_in": "r²SCAN+rVV10", "relaxed_by": "our DFT code", "cell": {"a": 4.395, "c": 31.38}, "sites": [["Bi", "6c", 0, 0, 0.3984], ["Te", "3a", 0, 0, 0], ["Te", "6c", 0, 0, 0.2137]], "starting_structure": "a measured one from the Crystallography Open Database"}, "defect_in_r²SCAN+rVV10": {"supercell_vectors_Å": [[-10.987, 3.806, 0.0], [-2.197, 6.344, -10.46], [-2.197, -8.881, -10.46]], "the_16_nearest_atoms_from_the_guest_by_charge_Å": {"+1": [["Te", 0.01, 0.06, 2.57], ["Te", 2.21, 1.29, -0.48], ["Te", -0.05, -2.57, -0.41], ["Te", -2.23, 1.27, -0.47], ["Bi", 2.16, -1.27, -2.21], ["Bi", -2.23, -1.24, -2.22], ["Bi", 0.01, 2.59, -2.24], ["Te", -0.01, 0.05, -4.27], ["Bi", 2.27, -1.28, 4.16], ["Bi", -2.27, -1.26, 4.18], ["Te", -2.19, -3.72, 2.39], ["Te", 2.22, -3.72, 2.37], ["Bi", 0.04, 2.68, 4.15], ["Te", -4.37, 0.09, 2.39], ["Te", 4.44, 0.09, 2.4], ["Te", -2.15, 3.9, 2.38]]}}}, "notes": {"on all the methods": ["Charges from +3 to −1 were calculated, in a supercell of 50 atoms whose images lie 11.6 Å apart. There, at one mean-value k-point, away from Γ, VASP relaxed 43 defect structures with PBEsol, and then, with r²SCAN+rVV10, the best at each charge that the defect held. A relaxation stops, often at its first step in the second functional, once it is predicted to gain under 4 meV more in the first or 8 meV in the second (16 after its first step), and that gain is counted. One that runs out of steps may have up to 50 meV left. The size correction (after Kumagai and Oba) uses a static permittivity of 23 to 103 by axis. Of the structures in PBEsol, 24 began from random places, at charges of +1 and 0, and six of these came to no usable end. Where PBEsol left other forms near the best there, the lowest few were relaxed in r²SCAN+rVV10 too. That stage found no clearly lower state that is counted.", "Only its likeliest places and some random ones were calculated, so a lower one may have been missed.", "A guest that takes a host atom's site, and leaves that atom between the others, can count as this defect too, but the search often misses such forms. The values aren't compared with those of the two as separate defects, which may cost less.", "Only the nearest neighbours are listed, so longer bonds may be left out.", "Every value leaves out spin–orbit coupling, which in r²SCAN+rVV10 narrows the host's gap by 0.60 eV (88%).", "The host was relaxed with its symmetry kept. On a coarser k-mesh that both codes took, VASP's gap with the supercell's PAW files differs from our DFT code's in HSE06 by −0.060 eV (−7.1%), and in DD-RSH-CAM by −0.023 eV (−3.4%). The conduction-band bottom is set by our DFT code's gap, so depths below it from VASP's cells would change by as much against VASP's own.", "DD-RSH-CAM's share of exact exchange comes from the electronic permittivity in r²SCAN, and wasn't made self-consistent. Fitted to the screening in the random-phase approximation on r²SCAN's bands, its inverse range is 1.16 Å⁻¹.", "Spin–orbit coupling closes the host's gap in r²SCAN, or nearly does, and may invert its bands, so that gap's change may understate how far the edges move.", "The search can still miss a lower structure. In 91 settled defects of a random sample, twelve further random starting structures at each charge that they held lowered the least energy at some Fermi level by over 0.1 eV in 11, in r²SCAN's first supercell. The median of those falls was 0.4 eV (17% of the gap), and the largest 1.9 eV. Counting unstable charges too, 27 of 424 states fell by over 0.1 eV. This record's values include no such further random structures.", "To scale any error here, 0.1 eV is 12% of this crystal's gap in HSE06. The tests and other runs of ours that the methods' notes cite mostly used earlier builds of the programs."], "on r²SCAN+rVV10": ["Aligned by the mean electrostatic potential, HSE06's valence-band top lies 0.18 eV below r²SCAN+rVV10's, and its conduction-band bottom level with r²SCAN+rVV10's, whose gap is 0.66 eV with the supercell's settings. Unless it is said below, a deep level stays put while those edges move, so its depth changes by that edge's shift.", "With r²SCAN+rVV10, VASP also relaxed the states that are stable or nearly so in a larger supercell, of 95 atoms whose images lie 15.2 Å apart, and corrected them likewise. That changed their energies by +0.01 eV at +1. In that cell they and the perfect crystal were last relaxed with four k-points in place of one, which by itself changed their energies by up to 0.02 eV. The results include those changes, while the structures are the first cell's. Any other charge takes the change of the nearest one that was repeated. Counting from the valence-band top, the first cell alone gave (+1/0) shallow, under 0.01 eV from the conduction-band bottom by a hydrogen-like model.", "The level (+1/0) is shallow: no deeper state of its electron was found by a search that began in PBEsol, and a hydrogen-like model with a calculated band mass of 0.18 free-electron masses binds it by under 0.01 eV.", "At a charge of +1, it has 4 Te at 2.57 to 2.61 Å.", "Where Cu has a partly filled d or f shell, its levels are less sure, since r²SCAN misplaces such a shell.", "With the Fermi level at the valence-band top, the formation energy is 2.58 eV at a charge of −1. By these runs that charge is never stable, and in a larger cell the defect may not keep it.", "The chemical potentials rest on energies at 0 K in r²SCAN+rVV10, by our DFT code, of the elements, the host and any competing phases, each relaxed within its symmetry and searched for lower magnetic states in small cells. Those phases were picked from lists of known and predicted crystals by earlier calculations and learned potentials' estimates, so one may have been missed. Unmeasured cells that seem to be only the host with a little of the guest weren't counted."], "on HSE06": ["Our DFT code then relaxed the perfect cell and three of the defect's structures in HSE06, on the same lattice but without dispersion forces. The perfect cell's atoms moved by up to 0.03 Å, which gained 0.03 eV, and the defect's structures were given the same moves beforehand. The valence-band top and the gap of 0.86 eV are HSE06's by our DFT code for the crystal's own cell, whose atoms were relaxed likewise, but on a k-mesh and with its symmetry kept. That widened the gap by 0.02 eV.", "At each structure's end our DFT code searched for a lower electronic state, with the net spin free. The atoms were held in that search, so it can miss a state that is lower only once they have moved. For the states that count it found none more than 0.03 eV lower.", "With r²SCAN+rVV10, VASP also relaxed the states that are stable or nearly so in a larger supercell, of 95 atoms whose images lie 15.2 Å apart, and corrected them likewise. That changed their energies by +0.01 eV at +1. In that cell they and the perfect crystal were last relaxed with four k-points in place of one, which by itself changed their energies by up to 0.02 eV. HSE06 wasn't run in that cell, and its energies at those charges are given the same changes. Any other charge takes the change of the nearest one that was repeated.", "As the Fermi level rises through the gap, the defect's charge goes from +1 to 0. (+1/0) is shallow: no deeper state of its electron was found, and a hydrogen-like model with a calculated band mass of 0.18 free-electron masses binds it by under 0.01 eV. No negative state was found to be stable in the gap (though the crossing (+1/−1) lies only 0.46 eV inside the conduction band).", "Counting from the valence-band top, the study from r²SCAN+rVV10's energies, in HSE06's gap of 0.84 eV on r²SCAN's structure, has (+1/0) shallow, under 0.01 eV from the conduction-band bottom by a hydrogen-like model.", "At a charge of +1, it has 4 Te at 2.59 to 2.63 Å.", "The defect's own relaxation in HSE06 gained 0.01 eV at +1, 0.01 eV at 0 and 0.02 eV at −1.", "Where Cu has a partly filled d or f shell, its levels are less sure, since its starting structures and spins come from semilocal functionals, and a hybrid too can misplace such a shell.", "A shallow level's depth isn't the hybrid's own, since the model takes the mass and permittivity that the study in r²SCAN used."], "on DD-RSH-CAM": ["Our DFT code then relaxed the perfect cell and three of the defect's structures in DD-RSH-CAM, on the same lattice but without dispersion forces. The perfect cell's atoms hardly moved. The valence-band top and the gap of 0.70 eV are DD-RSH-CAM's by our DFT code for the crystal's own cell, whose atoms were relaxed likewise, but on a k-mesh and with its symmetry kept. That hardly changed the gap. DD-RSH-CAM's share of exact exchange falls from 100% at short range to 4% at long range, which is the inverse of the crystal's electronic permittivity, and is half way between at 0.4 Å.", "At each structure's end our DFT code searched for a lower electronic state, with the net spin free. The atoms were held in that search, so it can miss a state that is lower only once they have moved. For the states that count it found none more than 0.03 eV lower.", "With r²SCAN+rVV10, VASP also relaxed the states that are stable or nearly so in a larger supercell, of 95 atoms whose images lie 15.2 Å apart, and corrected them likewise. That changed their energies by +0.01 eV at +1. In that cell they and the perfect crystal were last relaxed with four k-points in place of one, which by itself changed their energies by up to 0.02 eV. DD-RSH-CAM wasn't run in that cell, and its energies at those charges are given the same changes. Any other charge takes the change of the nearest one that was repeated.", "As the Fermi level rises through the gap, the defect's charge goes from +1 to 0. (+1/0) is shallow: no deeper state of its electron was found, and a hydrogen-like model with a calculated band mass of 0.18 free-electron masses binds it by under 0.01 eV. No negative state was found to be stable in the gap.", "Counting from the valence-band top, the study from r²SCAN+rVV10's energies, in HSE06's gap of 0.8 eV, has (+1/0) shallow, under 0.01 eV from the conduction-band bottom by a hydrogen-like model.", "At a charge of +1, it has 4 Te at 2.59 to 2.64 Å.", "In DD-RSH-CAM some of the charge is in a band at a charge of 0 and −1, so those are left out.", "The defect's own relaxation in DD-RSH-CAM gained 0.03 eV at +1.", "Where Cu has a partly filled d or f shell, its levels are less sure, since its starting structures and spins come from semilocal functionals, and a hybrid too can misplace such a shell.", "These further numbers aren't settled. A state at a charge of 0 isn't counted, since some of the charge is in a band. If it is counted, then by DD-RSH-CAM's own states, at +1, 0 and −1, (+1/0) lies 0.45 eV inside the conduction band. The energy of so spread an electron depends on the cell. At its one k-point, the perfect crystal's lowest empty level lies 0.57 eV above the conduction-band bottom, and the electron gains up to 0.07 eV by exchange with itself.", "A shallow level's depth isn't the hybrid's own, since the model takes the mass and permittivity that the study in r²SCAN used."]}, "run_times": ["HSE06 single point, with a search for lower states, in our DFT code (50 atoms): 1,042 s on 8 vCPUs (Intel Xeon).", "HSE06 relaxation, with a search for lower states, in our DFT code, 4 runs (50 to 51 atoms): 838 to 1,370 s each on 8 vCPUs (Intel Xeon).", "HSE06 band edges of the host in our DFT code, 2 runs (5 atoms): 12 to 23 s each on 16 vCPUs (AMD EPYC, Intel Xeon).", "HSE06 relaxation of the host's own cell in our DFT code (5 atoms): 56 s on 8 vCPUs (Intel Xeon).", "DD-RSH-CAM single point, with a search for lower states, in our DFT code (50 atoms): 751 s on 8 vCPUs (Intel Xeon).", "DD-RSH-CAM relaxation, with a search for lower states, in our DFT code, 4 runs (50 to 51 atoms): 378 to 1,084 s each on 8 vCPUs (AMD EPYC, Intel Xeon).", "DD-RSH-CAM band edges of the host in our DFT code (5 atoms): 26 s on 16 vCPUs (Intel Xeon).", "DD-RSH-CAM relaxation of the host's own cell in our DFT code (5 atoms): 15 s on 8 vCPUs (AMD EPYC).", "HSE06 single point of a reference in our DFT code (1 atoms): 14 s on 8 vCPUs (AMD EPYC).", "r²SCAN+rVV10 single point, with a search for lower states, in our DFT code, 2 runs (50 to 51 atoms): 95 to 176 s each on 8 vCPUs (AMD EPYC, Intel Xeon).", "r²SCAN+rVV10 single point of a reference in our DFT code (1 atoms): 3 s on 8 vCPUs (AMD EPYC)."]}